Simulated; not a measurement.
{"material": "amorphous SiO₂/largely crystalline HfO₂ with an oxide layer of 50% C and 50% Sr", "family": "dipole layers between amorphous silica and largely crystalline hafnia", "design": {"dopant": "C", "codopant": "Sr", "share": 50}, "added_cations_1e14_per_cm2": {"C": 3.63, "Sr": 3.63}, "method": "Learned potentials made this structure. NEP89 quenched the two films, and PET-MAD relaxed them, and then, with every mass set to 25 u, melted the middle of the stack at 5000 K, held it at 3200 K for 4.5 ps, cooled it to 1400 K in 9 ps and then to 100 K, and relaxed it. r²SCAN at 500 eV (PAW, Γ point, dipole correction) then relaxed it for up to 12 steps, towards 0.12 eV/Å. Atoms tagged 0 stayed where the potentials put them, and those tagged 2 moved as one body. The undoped stacks' and crystalline oxides' values were calculated beforehand in the DFT code, with the same PAW files. A threshold shift is the vacuum step of a blank, which is the same stack with a layer of HfO₂, less this stack's. In trials with C alone, no chain of bonds joined the silica to the hafnia in 12 of 16 cells. The shift of such a cell is that of two separate faces with the oxide between them, and not of a bonded gate stack. About half of the carbon was free CO₂.", "check_against_measurements": "This method missed its check: for six elements, differences between mean shifts were 0.32 V off, where 0.25 was allowed and predicting no change gives 0.44. That supports a large change's direction, and not its size. The other quantities are unchecked. No measured shift was compared for C. Measured with Sr alone, in other stacks: the most negative of five caps of unknown dose (Kirsch et al., Applied Physics Letters, 2008), whose shifts were 0.25 to 0.6 V in size (Sivasubramani et al., VLSI Symposium 2007).", "limits": "There is no silicon channel, gate metal or fixed charge, and the layer was put at the interface by hand. The potentials have no explicit long-range electrostatics. PET-MAD's energies favour large dipoles more than r²SCAN's do, so it probably exaggerates differences between layers. The slab's free faces can set its gap. The melt's height is fixed by an assumed volume for each oxide, which the added thickness mostly repeats.", "note": "This is one small glass. Its step scatters from glass to glass by 0.6 to 1.2 V, depending on the layer, so only the mean of many is a prediction. A state's shares are as the DFT code divides it among the atoms, and another division would give other shares.", "zero_of_the_shifts": "The blank only adds HfO₂ to HfO₂, which should shift nothing, yet its vacuum step lies 0.26 ± 0.05 V from that of the stack with no layer, for an unknown cause. So the zero of these shifts is unsure by about that much, and those from the blank were mostly more negative than the measured ones.", "threshold_shift_of_all_cells_V": {"mean": -0.908, "standard_error": 0.102, "cells": 125, "mean_from_the_stack_with_no_layer": -0.639}, "r2SCAN": {"vacuum_step_hafnia_less_silica_eV": 0.673, "slab_gap_eV": 3.562, "highest_filled_state_shares": {"Si": 0.0, "O": 0.95, "Hf": 0.04, "C": 0.0, "Sr": 0.0}, "lowest_empty_state_shares": {"Si": 0.25, "O": 0.69, "Hf": 0.0, "C": 0.01, "Sr": 0.04}, "threshold_shift_V": -2.539, "largest_force_left_eV_per_angstrom": 0.096, "dopants": {"C": {"effective_coordination_number": 2.83, "oxygen_bond_angstrom": 1.276, "share_of_its_oxygens_on_Si": 0.42, "share_of_its_oxygens_on_Hf": 0.33}, "Sr": {"effective_coordination_number": 5.32, "oxygen_bond_angstrom": 2.5, "share_of_its_oxygens_on_Si": 0.74, "share_of_its_oxygens_on_Hf": 0.26}}, "Si_O_Si_bridges": 40, "oxygens_on_one_Si": 17, "O_O_bonds": 0}, "structure_from_the_learned_potentials": {"cell_angstrom": [10.5, 10.5, 30.0], "elements": "Si O O O O Si O Si O O O O O O O O Si O O O O Si Si O Si Si Si Si O O O O O O O O O Si O O O Si Si O O O Si O Si Si Si Si O O Si O O O O O O O Si Si O O Si Si O Si O O O O O O O Hf O O O O O O Hf Hf Hf Hf Hf Hf Hf O O Hf Hf Hf Hf Hf Hf Hf Hf Hf Hf O O O O O Hf O O O Hf O O Hf O O O O O O O O O O O O O Hf O O Hf O O O O O Hf O O O O O O O O O C O C O O O C O Sr Sr O O Sr Sr C O", "tags": "00000110011001011111111110001000100000011011111001110100100101001111111022111212111212111222212111111221221221112122111222122212221122221112211211111111111111111111", "positions_angstrom": [[9.438, 1.567, 7.564], [3.667, 6.087, 7.723], [10.252, 8.343, 5.944], [7.912, 2.169, 7.717], [0.241, 3.894, 8.845], [0.399, 6.918, 12.011], [5.797, 7.442, 12.195], [0.986, 3.529, 7.472], [6.335, 0.138, 7.478], [5.999, 3.685, 10.869], [2.395, 10.237, 12.496], [3.45, 8.221, 9.247], [4.907, 9.695, 5.587], [1.302, 1.765, 11.233], [9.073, 8.654, 8.443], [0.736, 5.232, 16.309], [0.036, 4.649, 17.678], [6.3, 1.467, 12.028], [0.448, 5.476, 11.152], [5.081, 7.151, 17.063], [4.237, 8.517, 13.179], [6.548, 6.857, 10.867], [7.091, 1.853, 13.509], [9.26, 3.791, 17.284], [10.028, 4.867, 9.935], [6.342, 1.71, 7.834], [2.511, 9.424, 8.657], [1.383, 8.343, 6.147], [1.836, 7.654, 12.384], [2.467, 2.821, 7.594], [5.47, 8.047, 7.527], [5.261, 2.635, 7.018], [7.723, 3.336, 12.899], [9.355, 0.16, 6.783], [1.267, 4.969, 6.798], [10.402, 2.577, 6.708], [9.43, 6.233, 9.184], [3.481, 10.419, 5.998], [10.253, 1.352, 8.958], [1.678, 10.233, 9.739], [5.483, 6.556, 9.689], [2.72, 5.62, 6.477], [2.55, 1.364, 12.208], [9.839, 0.045, 11.21], [5.882, 1.608, 9.437], [7.349, 5.677, 11.585], [1.452, 2.241, 14.895], [7.583, 8.795, 6.198], [6.082, 9.27, 6.663], [5.374, 2.175, 10.908], [2.611, 8.804, 13.254], [9.2, 7.702, 9.723], [2.229, 6.995, 5.713], [1.799, 10.134, 17.212], [9.071, 9.065, 6.854], [2.196, 9.582, 5.428], [2.302, 8.8, 14.815], [1.453, 8.596, 7.753], [3.56, 4.339, 5.81], [7.683, 7.915, 10.371], [3.37, 10.364, 7.639], [10.286, 7.967, 10.86], [4.518, 7.212, 8.536], [3.714, 2.834, 6.497], [7.91, 0.481, 13.631], [8.793, 3.916, 10.506], [0.313, 0.127, 16.66], [7.478, 4.078, 11.456], [2.555, 2.016, 13.669], [0.466, 0.703, 10.308], [3.855, 1.865, 11.308], [3.457, 1.497, 5.567], [0.262, 9.892, 22.545], [3.766, 2.118, 22.753], [5.512, 3.44, 20.897], [10.256, 5.905, 18.657], [7.288, 8.837, 18.848], [7.265, 0.646, 24.134], [5.539, 0.738, 20.548], [7.26, 9.892, 22.547], [3.996, 0.894, 18.564], [5.24, 5.922, 20.268], [2.102, 5.941, 20.314], [5.512, 7.053, 24.565], [7.27, 4.874, 20.399], [3.764, 0.645, 24.133], [8.897, 2.345, 18.896], [7.346, 10.213, 20.376], [3.037, 8.648, 16.797], [2.013, 8.484, 23.03], [9.014, 3.237, 23.049], [9.011, 4.611, 24.519], [2.014, 1.796, 24.569], [9.01, 7.455, 19.375], [5.513, 8.483, 23.029], [0.349, 9.97, 20.388], [2.287, 2.002, 18.278], [5.506, 2.226, 19.143], [5.619, 7.537, 19.174], [3.588, 4.665, 20.484], [3.676, 10.064, 20.27], [7.262, 5.903, 24.144], [3.762, 5.903, 24.144], [5.517, 8.708, 20.837], [9.012, 7.052, 24.565], [5.512, 9.857, 24.497], [9.64, 9.625, 16.245], [2.011, 4.611, 24.518], [5.514, 3.235, 23.05], [6.824, 7.862, 15.81], [7.319, 6.332, 18.957], [1.874, 0.746, 19.919], [0.262, 5.902, 24.143], [7.509, 2.41, 15.356], [3.761, 4.643, 22.564], [0.264, 0.646, 24.133], [9.162, 0.772, 20.316], [3.874, 8.694, 18.744], [2.061, 8.918, 20.958], [0.262, 4.644, 22.563], [5.513, 4.611, 24.518], [7.263, 4.645, 22.564], [2.094, 6.878, 16.981], [0.263, 2.121, 22.754], [9.016, 9.856, 24.498], [2.012, 7.052, 24.563], [2.202, 2.452, 16.343], [3.763, 7.366, 22.748], [0.262, 7.366, 22.746], [9.013, 8.482, 23.03], [9.073, 6.041, 20.841], [9.093, 3.496, 20.628], [2.015, 3.235, 23.05], [9.014, 1.795, 24.571], [7.263, 7.366, 22.747], [7.265, 2.121, 22.755], [1.957, 3.479, 21.026], [7.291, 1.053, 18.643], [0.43, 4.905, 20.499], [5.516, 1.795, 24.572], [2.014, 9.858, 24.498], [10.462, 8.754, 18.927], [8.907, 8.763, 20.958], [3.758, 9.891, 22.545], [10.43, 1.24, 17.82], [7.151, 3.516, 18.936], [9.964, 6.878, 13.287], [5.624, 2.069, 14.409], [5.675, 7.985, 16.251], [4.96, 9.081, 16.005], [5.06, 8.537, 12.187], [0.878, 3.685, 18.716], [2.484, 5.802, 15.044], [0.68, 0.778, 15.166], [1.864, 5.985, 16.053], [3.736, 3.404, 18.871], [9.94, 9.672, 13.733], [7.56, 10.386, 10.811], [0.357, 3.234, 14.382], [5.216, 9.426, 11.361], [9.296, 4.76, 14.626], [7.38, 10.238, 16.509], [6.216, 2.322, 15.585], [5.645, 2.317, 16.672]]}, "structure_after_r2SCAN": {"cell_angstrom": [10.5, 10.5, 30.0], "elements": "Si O O O O Si O Si O O O O O O O O Si O O O O Si Si O Si Si Si Si O O O O O O O O O Si O O O Si Si O O O Si O Si Si Si Si O O Si O O O O O O O Si Si O O Si Si O Si O O O O O O O Hf O O O O O O Hf Hf Hf Hf Hf Hf Hf O O Hf Hf Hf Hf Hf Hf Hf Hf Hf Hf O O O O O Hf O O O Hf O O Hf O O O O O O O O O O O O O Hf O O Hf O O O O O Hf O O O O O O O O O C O C O O O C O Sr Sr O O Sr Sr C O", "tags": "00000110011001011111111110001000100000011011111001110100100101001111111022111212111212111222212111111221221221112122111222122212221122221112211211111111111111111111", "positions_angstrom": [[9.438, 1.567, 7.564], [3.667, 6.087, 7.723], [10.252, 8.343, 5.944], [7.912, 2.169, 7.717], [0.241, 3.894, 8.845], [0.477, 7.122, 11.899], [5.78, 7.498, 12.19], [0.986, 3.529, 7.472], [6.335, 0.138, 7.478], [6.137, 3.807, 10.65], [2.656, 10.548, 12.211], [3.45, 8.221, 9.247], [4.907, 9.695, 5.587], [1.349, 1.961, 11.007], [9.073, 8.654, 8.443], [0.77, 5.838, 15.826], [0.014, 5.35, 17.201], [6.263, 1.631, 11.959], [0.568, 5.647, 11.078], [4.984, 7.85, 16.613], [4.207, 8.634, 13.093], [6.539, 6.926, 10.863], [7.039, 2.07, 13.432], [9.259, 4.464, 16.768], [10.126, 4.931, 9.941], [6.342, 1.71, 7.834], [2.511, 9.424, 8.657], [1.383, 8.343, 6.147], [1.862, 7.977, 12.159], [2.467, 2.821, 7.594], [5.47, 8.047, 7.527], [5.261, 2.635, 7.018], [7.712, 3.485, 12.812], [9.355, 0.16, 6.783], [1.267, 4.969, 6.798], [10.402, 2.577, 6.708], [9.43, 6.233, 9.184], [3.481, 10.419, 5.998], [10.253, 1.352, 8.958], [1.676, 10.252, 9.713], [5.484, 6.574, 9.691], [2.72, 5.62, 6.477], [2.612, 1.674, 11.99], [9.942, 0.17, 11.29], [5.906, 1.614, 9.407], [7.399, 5.778, 11.567], [1.366, 2.773, 14.513], [7.583, 8.795, 6.198], [6.082, 9.27, 6.663], [5.428, 2.346, 10.79], [2.628, 9.138, 13.015], [9.168, 7.705, 9.7], [2.229, 6.995, 5.713], [1.79, 10.806, 16.841], [9.071, 9.065, 6.854], [2.196, 9.582, 5.428], [2.117, 9.321, 14.503], [1.453, 8.596, 7.753], [3.56, 4.339, 5.81], [7.664, 7.979, 10.347], [3.37, 10.364, 7.639], [10.286, 8.09, 10.742], [4.518, 7.212, 8.536], [3.714, 2.834, 6.497], [7.856, 0.696, 13.566], [8.915, 3.998, 10.538], [0.273, 0.742, 16.366], [7.548, 4.19, 11.365], [2.544, 2.377, 13.41], [0.512, 0.768, 10.289], [3.876, 2.239, 11.092], [3.457, 1.497, 5.567], [0.238, 10.698, 22.059], [3.742, 2.924, 22.267], [5.494, 4.246, 20.411], [10.175, 6.623, 18.119], [7.268, 9.584, 18.373], [7.241, 1.452, 23.648], [5.509, 1.528, 20.12], [7.236, 10.697, 22.061], [3.965, 1.654, 18.142], [5.217, 6.709, 19.802], [2.062, 6.723, 19.772], [5.488, 7.858, 24.079], [7.251, 5.642, 19.916], [3.74, 1.45, 23.646], [8.84, 3.072, 18.46], [7.293, 10.977, 19.924], [2.979, 9.278, 16.477], [1.989, 9.289, 22.543], [8.989, 4.042, 22.563], [8.987, 5.416, 24.032], [1.99, 2.602, 24.083], [8.995, 8.222, 18.896], [5.489, 9.288, 22.543], [0.311, 10.758, 19.928], [2.278, 2.776, 17.889], [5.475, 3.002, 18.705], [5.605, 8.299, 18.719], [3.556, 5.469, 20.006], [3.644, 10.849, 19.834], [7.238, 6.708, 23.658], [3.738, 6.709, 23.657], [5.523, 9.494, 20.355], [8.988, 7.857, 24.078], [5.487, 10.663, 24.01], [9.659, 10.138, 16.024], [1.987, 5.416, 24.032], [5.49, 4.04, 22.564], [6.673, 8.521, 15.267], [7.297, 7.089, 18.479], [1.841, 1.543, 19.495], [0.238, 6.708, 23.656], [7.385, 2.708, 15.215], [3.737, 5.448, 22.078], [0.24, 1.452, 23.646], [9.096, 1.554, 19.88], [3.856, 9.437, 18.326], [2.034, 9.714, 20.476], [0.238, 5.45, 22.077], [5.488, 5.416, 24.032], [7.239, 5.45, 22.077], [2.056, 7.486, 16.604], [0.239, 2.927, 22.268], [8.992, 10.661, 24.011], [1.988, 7.858, 24.077], [2.081, 3.099, 15.943], [3.739, 8.172, 22.262], [0.238, 8.171, 22.26], [8.989, 9.287, 22.544], [9.07, 6.834, 20.355], [9.061, 4.284, 20.144], [1.991, 4.04, 22.563], [8.99, 2.6, 24.085], [7.238, 8.171, 22.26], [7.241, 2.926, 22.269], [1.937, 4.277, 20.531], [7.23, 1.797, 18.189], [0.404, 5.686, 20.017], [5.492, 2.601, 24.086], [1.99, 10.663, 24.012], [10.501, 9.473, 18.508], [8.872, 9.548, 20.466], [3.734, 10.697, 22.058], [10.347, 1.882, 17.458], [7.131, 4.28, 18.456], [10.032, 7.144, 13.166], [5.527, 2.43, 14.206], [5.551, 8.677, 15.767], [4.844, 9.783, 15.568], [5.074, 8.615, 12.149], [0.827, 4.411, 18.264], [2.569, 6.466, 14.666], [0.525, 1.366, 14.84], [1.887, 6.616, 15.646], [3.707, 4.189, 18.408], [10.032, 9.827, 13.699], [7.632, 10.448, 11.017], [0.373, 3.786, 13.849], [5.294, 9.485, 11.312], [9.178, 5.122, 14.36], [7.407, 10.781, 16.186], [6.068, 2.826, 15.359], [5.452, 3.148, 16.357]]}, "run_times": ["melt and quench of 2 cells with the learned potential PET-MAD, 64 runs (164 atoms): 3,120 to 6,365 s each on 4 vCPUs (AMD EPYC, Intel Xeon).", "r²SCAN relaxation, 126 runs (164 atoms): 110 to 1,113 s each on 16 vCPUs (AMD EPYC, Intel Xeon).", "HSE06 single point, 4 runs (164 atoms): 417 to 576 s each on 16 vCPUs (AMD EPYC)."]}